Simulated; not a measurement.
{"material": "amorphous Hf₈₅Si₁₅ oxynitride with 42% N", "nominal_atomic_percent": {"Hf": 32.04, "N": 26.17, "O": 36.14, "Si": 5.65}, "how_its_cells_were_made": "The learned potential PET-MAD-S 1.6 cooled 6 melts of about 100 atoms (starting temperature 4400 to 4500 K) at 97 to 300 K/ps, with its pressure corrected to DFT's, to 45% of their starting temperature, and then to 300 K in a few ps. VASP, in r²SCAN+rVV10 without spin, then relaxed each glass's atoms and volume at 0 K. Springs kept the hot anions from pairing. So fast a quench leaves more disorder than a real glass has, and the composition may really crystallise or unmix.", "cell": "Number 5 of 6. One cell's values scatter about the glass's.", "atoms_in_the_cell": {"Hf": 32, "N": 26, "O": 35, "Si": 5}, "structure": {"method": "A learned potential's quench, last relaxed in r²SCAN+rVV10 by our DFT code.", "cubic_cell_side_angstrom": 10.825, "positions_angstrom": {"Hf": [[7.17, 8.71, 1.13], [0.32, 10.2, 5.18], [10.43, 1.57, 2.58], [5.25, 1.58, 7.94], [6.19, 6.37, 9.48], [10.63, 10.45, 10.76], [7.89, 3.32, 8.25], [10.63, 8.63, 2.73], [2.75, 1.49, 5.25], [7.4, 4.22, 1.33], [0.25, 6.56, 5.48], [4.05, 4.23, 3.5], [3.38, 7.82, 4.42], [0.7, 0.74, 8.02], [1.55, 8.01, 10.11], [8.29, 8.82, 4.6], [10.32, 2.76, 10.45], [2.66, 9.85, 2.0], [6.33, 6.13, 3.96], [7.4, 2.61, 4.95], [8.35, 0.18, 7.55], [2.81, 5.09, 9.57], [2.87, 8.87, 7.37], [5.07, 1.08, 2.22], [4.91, 4.72, 6.55], [5.37, 10.55, 5.03], [4.7, 9.96, 10.28], [10.44, 2.79, 5.53], [4.39, 7.11, 1.09], [7.6, 1.0, 0.04], [0.82, 5.09, 1.74], [6.18, 8.16, 6.81]], "N": [[6.12, 4.15, 4.96], [9.2, 2.56, 3.92], [5.77, 3.55, 8.08], [1.49, 2.37, 6.84], [1.05, 9.71, 9.14], [3.53, 0.68, 0.81], [9.43, 1.43, 8.83], [10.76, 6.43, 3.25], [3.24, 8.76, 0.22], [10.11, 8.41, 5.2], [7.16, 9.9, 6.03], [0.35, 3.16, 1.5], [4.43, 8.8, 5.86], [1.09, 1.45, 9.99], [8.6, 7.87, 2.6], [4.48, 1.05, 6.19], [1.86, 10.5, 6.48], [0.79, 4.52, 5.42], [4.13, 10.31, 3.39], [4.42, 5.78, 10.36], [5.78, 8.1, 10.64], [8.63, 9.49, 10.56], [6.25, 10.51, 1.06], [4.33, 6.05, 4.66], [7.24, 7.25, 5.34], [9.44, 1.16, 0.83]], "O": [[4.56, 9.36, 8.36], [9.71, 7.15, 9.51], [10.34, 4.44, 9.19], [5.83, 7.58, 2.51], [2.96, 3.27, 10.35], [7.13, 5.76, 0.27], [3.73, 1.04, 9.16], [0.26, 8.51, 0.8], [3.33, 3.58, 5.48], [5.57, 4.75, 2.27], [10.01, 0.7, 6.34], [3.75, 2.23, 3.4], [6.42, 1.15, 3.92], [10.2, 6.22, 7.19], [7.35, 7.96, 8.55], [6.65, 0.53, 9.04], [8.09, 3.16, 10.36], [9.5, 5.34, 1.23], [1.98, 7.5, 5.85], [0.9, 1.28, 4.28], [6.49, 2.33, 1.28], [9.66, 10.31, 3.49], [2.98, 7.76, 2.44], [2.66, 5.0, 2.42], [8.86, 3.51, 6.47], [2.45, 7.19, 8.55], [8.03, 5.21, 3.14], [8.01, 5.34, 8.5], [1.49, 9.25, 3.74], [7.18, 1.74, 6.83], [9.38, 9.35, 7.95], [5.37, 6.4, 7.55], [2.88, 4.74, 7.54], [1.46, 5.94, 0.0], [0.82, 10.75, 1.72]], "Si": [[9.61, 5.77, 8.6], [9.19, 6.24, 2.57], [2.77, 1.65, 10.4], [8.79, 8.49, 9.18], [1.99, 3.94, 6.43]]}}, "density": {"method": "The volume that VASP's r²SCAN+rVV10 gave after the learned potential's quench.", "known_error": "It was 4% from the measured density (root mean square) in 45 oxide glasses and dense films.", "g_per_cm3": 8.87}, "thermal_conductivity": {"method": "Calculated by the harmonic theory of Allen and Feldman, in r²SCAN+rVV10 without spin, by our plane-wave PAW DFT code. That relaxed the cell's atoms again at its volume, to 0.003 eV/Å, and found its force constants by perturbation theory, at 500 eV and Γ. They were interpolated to 4×4×4 wavevectors, with the long-ranged forces of the Born charges. A mode's diffusivity sums its couplings to the others by the heat flux, and we gave that sum's delta function a Gaussian's standard deviation of 1.2 meV, which is four spacings of the lower half of the modes. The modes have Bose–Einstein statistics, and the structure is frozen at every temperature. Anharmonicity, the long free paths of sound waves, any electrons' heat and a film's interfaces are left out.", "known_error": "It usually reads low, and it failed its check on films. For about 55 bulk oxide glasses at room temperature, it gave a median 0.8 of the measured value, and 0.65 to 1.1 for eight in ten. About a quarter of those were measured as diffusivities, which we multiplied by our own heat capacities. For 19 oxide and nitride films the median was 0.8 too, but that range was 0.5 to 1.6, and it predicted the changes between one laboratory's films no better than assuming none. In–Zn and In–Ga–Zn oxides read 0.45 to 0.75, and no oxide of Hf or Zr could be checked. Other temperatures are nearly unchecked, and the cold values can be much lower still, as Si₃N₄'s was at 100 K.", "at_300_k_w_per_m_k": 0.725, "along_x_y_and_z_at_300_k_w_per_m_k": [0.713, 0.697, 0.764], "by_temperature_w_per_m_k": {"100 K": 0.376, "150 K": 0.5, "200 K": 0.596, "250 K": 0.67, "300 K": 0.725, "400 K": 0.797, "500 K": 0.839, "600 K": 0.865}}, "dielectric_response": {"method": "Perturbation theory in r²SCAN+rVV10 by our DFT code, on a shifted 2×2×2 mesh, with the ions' part from the harmonic modes at Γ. One soft mode can dominate that part in a cell.", "known_error": "These weren't themselves checked against measurements. In 356 oxide cells both constants were a median 2% above those of a method in VASP, whose static constant erred by about 25% against measured oxides. That one was 1.6 to 1.8 times too high for five of nine films with much La or Zr, and only 0.4 to 0.6 of the four highest measured constants, those of Nb₂O₅, SrTa₂O₆, LaLuO₃ and a bismuth borate.", "electronic_dielectric_constant": 5.25, "static_dielectric_constant": 20.7, "mean_born_charges_e": {"Hf": 4.78, "N": -3.12, "O": -2.56, "Si": 3.52}}, "notes_on_the_results": {"remarks": ["2 of the 6 melts showed Bragg peaks at first, and ended amorphous only when cooled again, faster."]}, "run_times": ["r²SCAN+rVV10 relaxation, perturbation theory with a field and Allen–Feldman sums in our DFT code (98 atoms): 782 s on 16 vCPUs (AMD EPYC)."]}